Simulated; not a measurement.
{"formula": "Ca2NiCu", "space_group": "Amm2", "property": "relaxed structure and formation energy", "method": {"name": "r²SCAN", "program": "dft", "known_error": "On alloys and other crystals with few anions or none in our tests, it missed measured formation enthalpies by 0.05 eV per atom and volumes by 1.5% on average. Its competing phases and elements may have used any of our builds. Put on one zero, their energies agreed within 0.13 meV per atom in nine of ten, but about one magnetic run in fifty ended in another state."}, "notes": ["A learned potential took the relaxation's first steps, and DFT finished it. No distortion of lower symmetry was looked for, except any that an order of spins or orbitals brings, so the crystal may be unstable against one.", "The hull is built from a list of measured and predicted phases of these elements, in the same method. Most of those were relaxed by a learned potential and then loosely by DFT, which in a few left the potential's cell as it was.", "In our tests the cohesive energies of 22 transition metals missed by 0.4 eV per atom on average, and a compound carries its elements' errors in proportion.", "The states at the Fermi level are averaged over about 0.1 eV.", "A label such as Ca1 counts that element's sites, in the structure's order.", "The formation energy is relative to fcc Ca, ferromagnetic fcc Ni and fcc Cu."], "structure": {"cell": {"a": 4.098, "b": 4.137, "c": 10.613}, "sites": [["Ca", "2a", 0, 0, 0], ["Ca", "2b", 0.5, 0, 0.2831], ["Ni", "2a", 0, 0, 0.6963], ["Cu", "2b", 0.5, 0, 0.5855]], "relaxed_in": "r²SCAN", "before_relaxation": {"source": "a calculated one from the Alexandria database", "space_group": "Amm2", "cell": {"a": 4.192, "b": 4.084, "c": 10.64}, "sites": [["Ca", "2a", 0, 0, 0], ["Ca", "2b", 0.5, 0, 0.2834], ["Ni", "2a", 0, 0, 0.6996], ["Cu", "2b", 0.5, 0, 0.5833]]}}, "values": {"formation_energy_eV_per_atom": -0.081, "energy_above_hull_meV_per_atom": 30, "cohesive_energy_eV_per_atom": 3.26, "band_gap_eV": 0.0, "states_at_fermi_level_per_eV_per_atom": 0.41, "unenhanced_sommerfeld_coefficient_mJ_per_K2_per_mol_of_atoms": 0.97, "density_g_per_cm3": 3.74, "volume_Å3_per_atom": 22.49, "magnetic_order": "none", "dimensions_of_bonding": 3, "is_polar": true, "nearest_neighbours_Å": {"Ni–Cu": 2.36, "Ca–Ni": 2.94, "Ca–Cu": 2.95}, "neighbours": {"Ca1": "3 Ni (2 at 2.94 and 1 at 3.22 Å), 4 Cu at 3.05 Å and 6 Ca (2 at 3.64 and 4 at 3.71 Å)", "Ca2": "3 Cu (2 at 2.95 and 1 at 3.21 Å), 4 Ni at 3.05 Å and 6 Ca (2 at 3.64 and 4 at 3.71 Å)", "Ni": "2 Cu at 2.36 Å (120° apart) and 7 Ca (2 at 2.94, 4 at 3.05 and 1 at 3.22 Å)", "Cu": "2 Ni at 2.36 Å (120° apart) and 7 Ca (2 at 2.95, 4 at 3.05 and 1 at 3.21 Å)"}, "lowest_mixture_of_other_formulas": [{"formula": "CaCu", "space_group": "P2_1/m", "share_of_atoms": 0.5, "formation_energy_eV_per_atom": -0.108, "structure_is_from": "the Materials Project"}, {"formula": "CaNi", "space_group": "R-3m", "share_of_atoms": 0.5, "formation_energy_eV_per_atom": -0.114, "structure_is_from": "Alexandria"}], "energy_above_that_mixture_meV_per_atom": 30}, "notes_on_the_results": {"notes": ["Another structure of this formula, one from Alexandria in space group P2_1/m, lies 3 meV per atom below the crystal, which counts as a tie, and has nearly the same volume.", "No lower state came from starting with parallel or opposed spins."]}, "run_times": {"relaxation_and_ground_state": ["The learned potential PET-OMat, first guess at the structure, which DFT may not use (4 atoms): 8 s on 4 vCPUs (Intel Xeon).", "r²SCAN single point, 11 runs: from 9 s (4 atoms, 420 k-points, light settings) to 46 s (8 atoms, 200 k-points, spin-polarised, light settings) on 4 vCPUs (Intel Xeon), summing to 3.8 min.", "r²SCAN single point (8 atoms, 240 k-points, spin-polarised, light settings): 8 s on 16 vCPUs (AMD EPYC).", "r²SCAN relaxation (4 atoms, 480 k-points, 5 steps): 25 s on 4 vCPUs (Intel Xeon).", "r²SCAN relaxation (4 atoms, 2,304 k-points, 5 steps): 12 s on 16 vCPUs (AMD EPYC).", "r²SCAN single point with band energies (4 atoms, 480 k-points, bands at 375 k-points): 25 s on 4 vCPUs (Intel Xeon).", "Together these used 24 vCPU-minutes."]}}